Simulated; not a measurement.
{"material": "Au₂Bi on InGaAs₂(001)", "family": "metallic compounds on III–V and II–VI semiconductors", "design": {"semiconductor": "InGaAs2", "face": "(001)", "contact": "Au2Bi"}, "name": "Au₂Bi on InGaAs₂(001)", "semiconductor": "InGaAs2", "semiconductor_face": "(001)", "contact": "Au2Bi", "contact_structure": "relaxed from COD 9013900", "contact_space_group": "Fd-3m", "spin": "none, so any magnetic order is left out", "terminating_element": null, "segregated_element": null, "method": "Periodic cells of alternating semiconductor and contact, each with two interfaces and its own orientation of the contact, which takes the strain. The learned potential PET-MAD chose each cell's endings and arrangement. Our DFT code then relaxed all but the semiconductor's middle in r²SCAN (PAW, 480 eV). That build's own runs of the bulk crystals set its energies and levels against tables of the crystals' lattices, energies of formation and HSE06 band edges. Those tables and the comparison with measurements were made beforehand, with older builds of our DFT code. The potential searched cell 1 twice, on slabs with 6 and with 12 Å of the contact, and the first structure was kept unless the second was over 0.02 J/m² lower by that potential. A barrier joins r²SCAN's Fermi level to the bulk's HSE06 band edges through the electrostatic potential in that middle, with spin–orbit coupling in the valence edge. It and the interface energy are means of the cell's two interfaces. The interface energy is against the bulk semiconductor and the strained contact, whose strain energy is the learned potential's, at the chemical potentials given, which are in the middle of any range that is left free, and against the pure element for any added atoms. That with no reservoir has each cell at the potentials that favour it least, of those that the two crystals allow with the difference between the two mixed elements held as given. A relaxation has settled once its forces are under 0.12 eV/Å and the next step promises under 0.03 eV, or once they are under 0.35 eV/Å and two steps have gained under 0.03 eV.", "check_against_measurements": {"summary": "This method failed its comparison with measurements on such contacts. Against 47 published barriers of cleanly laid contacts on III–V crystals, nearly all pure metals and two on an antimony-covered face, it was 0.30 eV off (root mean square), and 0.19 eV too low on average. The difference between two contacts on one crystal was 0.22 eV off, which is worse than the 0.17 eV of predicting none, though the difference between two semiconductors under one metal did beat that. These compounds, the ordered alloys and interface energies are unchecked. So these values are this method's, and aren't known to be a real contact's.", "properties": {}}, "notes": ["arsenic's chemical potential is against its layers as r²SCAN relaxed them, which lie much further apart than in grey arsenic", "every interface is clean and at 0 K; the search lets the outer 3 to 4 Å of each crystal mix, which for a reactive metal can take up most or all of the contact, as that may be only 11 Å thick", "the search is short and can miss the lowest arrangement, and the barriers have no image lowering or band bending", "the k-mesh is shifted to leave out the zone's centre, so states at a band's very edge aren't sampled; a negative barrier means that the Fermi level lies in the band, and its size is rough", "VASP supplied the band edges' small steps from the k-mesh to the true extrema, and the spin–orbit shift", "the two mixed elements' chemical potentials differ as the energies of formation of InAs and GaAs do, or as nearly as the contact allows", "InGaAs₂ is an ordered crystal, which stands for the alloy with equal parts"], "caution": "Some of these results are doubtful; see the notes after them.", "electron_barrier_eV": 0.08, "hole_barrier_eV": 0.44, "hse06_band_gap_eV": 0.52, "interface_energy_J_per_m2": 0.44, "interface_energy_with_no_reservoir_J_per_m2": 0.64, "values_are": "means over the cells", "cells_without_a_result": 0, "barrier_standard_error_eV": 0.08, "barrier_standard_error_is": "from the 0.14 eV by which such a contact's cells usually scatter", "chemical_potentials_against_the_elements_eV": {"In": -0.36, "Ga": -0.49, "As": -0.36, "Au": 0.02, "Bi": 0.02}, "cells": [{"contact_face": "(111)", "contact_strains_percent": [3.5, -0.4], "area_angstrom2": 86.3, "formula": "As40Au47Bi18Ga20In25", "electron_barrier_eV": 0.17, "hole_barrier_eV": 0.35, "interface_energy_J_per_m2": 0.45, "k_mesh": [6, 2, 1], "largest_force_eV_per_angstrom": 0.098, "relaxation_settled": true, "thickest_mixed_layer_angstrom": 0.0, "contact_atoms": 65, "contact_atoms_over_3.6_angstrom_from_the_semiconductors": 45, "structure_from_the_learned_potential": {"lattice_angstrom": [[4.154, 4.154, 0.0], [-12.462, 8.308, 0.0], [-4.725, 0.603, 41.657]], "species": ["Bi", "Bi", "Bi", "Au", "Au", "Au", "Bi", "Bi", "Bi", "Au", "Au", "Au", "Au", "Au", "Au", "Au", "Au", "Au", "In", "In", "In", "In", "In", "As", "As", "As", "As", "As", "Ga", "Ga", "Ga", "Ga", "Ga", "As", "As", "As", "As", "As", "In", "In", "In", "In", "In", "As", "As", "As", "As", "As", "Ga", "Ga", "Ga", "Ga", "Ga", "As", "As", "As", "As", "As", "In", "In", "In", "In", "In", "As", "As", "As", "As", "As", "Ga", "Ga", "Ga", "Ga", "Ga", "As", "As", "As", "As", "As", "In", "In", "In", "In", "In", "As", "As", "As", "As", "As", "Ga", "Ga", "Ga", "Ga", "Ga", "As", "As", "As", "As", "As", "In", "In", "In", "In", "In", "Au", "Au", "Au", "Au", "Au", "Au", "Au", "Au", "Au", "Au", "Au", "Bi", "Bi", "Bi", "Au", "Au", "Au", "Bi", "Bi", "Bi", "Au", "Au", "Au", "Au", "Au", "Au", "Au", "Au", "Au", "Bi", "Bi", "Bi", "Au", "Au", "Au", "Bi", "Bi", "Bi", "Au", "Au", "Au", "Au", "Au", "Au", "Au", "Au", "Au"], "cartesian_positions_angstrom": [[-5.063, 4.948, -15.21], [-6.392, 9.983, -15.149], [0.241, 3.351, -14.673], [-9.986, 9.644, -14.439], [-4.219, 7.972, -14.475], [-2.528, 2.201, -14.332], [-1.807, 6.066, -14.076], [3.712, 4.149, -14.161], [-7.873, 6.936, -13.48], [-7.904, 9.914, -12.537], [-4.349, 5.859, -12.436], [1.208, 4.373, -12.054], [-1.528, 3.913, -12.114], [-10.112, 8.102, -12.084], [-2.673, 8.44, -12.047], [-4.15, 3.091, -12.125], [-5.552, 8.392, -12.012], [-0.26, 0.079, -11.231], [1.967, 2.106, -10.536], [-2.072, 6.117, -10.42], [-6.196, 6.291, -10.28], [-2.062, 2.073, -10.177], [-6.283, 10.288, -10.19], [0.059, 2.097, -8.627], [-8.433, 10.375, -8.692], [-4.103, 6.227, -8.672], [-8.295, 6.272, -8.671], [-0.05, 6.223, -8.653], [-8.322, 8.334, -7.27], [-4.157, 4.154, -7.294], [-4.123, 8.318, -7.309], [0.001, -0.016, -7.301], [0.002, 4.174, -7.253], [-10.395, 8.299, -5.917], [-6.222, 4.16, -5.92], [-6.216, 8.314, -5.941], [2.09, 4.159, -5.916], [-2.086, 4.149, -5.916], [-6.231, 10.385, -4.323], [-2.077, 6.231, -4.323], [-6.231, 6.231, -4.323], [-10.385, 10.385, -4.323], [-2.077, 2.077, -4.323], [-8.308, 6.231, -2.726], [0.0, 6.231, -2.726], [-4.154, 6.231, -2.726], [-8.308, 10.385, -2.726], [-0.0, 2.077, -2.726], [-8.308, 8.308, -1.363], [-4.154, 4.154, -1.363], [-4.154, 8.308, -1.363], [0.0, 0.0, -1.363], [-0.0, 4.154, -1.363], [-10.385, 8.308, 0.0], [-6.231, 4.154, 0.0], [-6.231, 8.308, 0.0], [2.077, 4.154, 0.0], [-2.077, 4.154, 0.0], [-6.231, 10.385, 1.597], [-2.077, 6.231, 1.597], [-6.231, 6.231, 1.597], [-10.385, 10.385, 1.597], [-2.077, 2.077, 1.597], [-8.308, 6.231, 3.195], [0.0, 6.231, 3.195], [-4.154, 6.231, 3.195], [-8.308, 10.385, 3.195], [-0.0, 2.077, 3.195], [-8.308, 8.308, 4.557], [-4.154, 4.154, 4.557], [-4.154, 8.308, 4.557], [0.0, 0.0, 4.557], [-0.0, 4.154, 4.557], [-10.38, 8.3, 5.925], [-6.233, 4.15, 5.93], [-6.228, 8.297, 5.923], [2.075, 4.151, 5.927], [-2.081, 4.153, 5.924], [-6.204, 10.372, 7.517], [2.088, 2.071, 7.523], [-2.109, 6.224, 7.526], [-2.099, 2.078, 7.521], [-6.238, 6.227, 7.534], [-8.28, 10.358, 9.109], [-0.008, 2.067, 9.101], [-8.302, 6.2, 9.148], [-0.03, 6.255, 9.123], [-4.172, 6.234, 9.151], [-12.412, 8.288, 10.444], [-8.276, 8.29, 10.487], [-0.028, 4.156, 10.433], [-4.145, 8.292, 10.55], [-4.229, 4.162, 10.52], [2.082, 4.091, 11.764], [-10.348, 8.314, 11.846], [-2.11, 4.166, 11.825], [-6.224, 8.213, 11.909], [-6.259, 4.174, 11.991], [-2.061, 2.022, 13.324], [-10.349, 10.403, 13.497], [-6.164, 10.338, 13.428], [-2.167, 6.185, 13.541], [-6.284, 6.248, 13.742], [-0.049, 4.757, 14.662], [-8.187, 11.583, 14.753], [-0.079, 1.981, 15.21], [-4.62, 7.924, 15.593], [-8.484, 6.503, 15.416], [-4.114, 5.265, 15.314], [-10.052, 8.949, 15.87], [-7.222, 9.03, 15.836], [-2.886, 2.824, 15.805], [-1.756, 7.281, 16.028], [2.15, 4.234, 16.306], [-6.328, 6.036, 17.447], [-7.84, 11.55, 17.714], [-1.103, 4.496, 17.45], [-5.295, 9.51, 17.962], [1.092, 2.211, 17.89], [-4.055, 3.982, 18.06], [-8.736, 8.275, 18.452], [-1.994, 1.471, 18.854], [-3.198, 7.068, 18.619], [-5.501, 4.807, 20.37], [0.092, 3.467, 20.228], [-6.832, 10.354, 20.479], [-6.043, 7.638, 19.997], [-0.534, 6.245, 20.131], [-11.579, 9.01, 20.292], [-8.206, 5.656, 20.507], [-2.705, 4.291, 20.566], [-9.579, 11.081, 20.226], [-3.232, 7.016, 22.081], [-1.963, 1.606, 22.297], [-8.851, 8.307, 21.991], [-6.334, 6.278, 22.596], [-0.8, 4.798, 22.571], [-8.197, 11.815, 22.644], [-4.32, 3.913, 23.316], [1.361, 2.438, 23.003], [-5.711, 9.261, 23.102], [-2.069, 6.1, 24.766], [3.438, 4.515, 25.292], [-7.686, 7.366, 24.797], [-3.219, 8.714, 24.951], [-1.625, 3.168, 24.769], [-8.25, 10.126, 24.902], [-4.91, 6.326, 25.078], [0.658, 5.002, 24.958], [-10.442, 8.114, 24.724]]}, "structure_relaxed_in_r2scan": {"lattice_angstrom": [[4.154, 4.154, 0.0], [-12.462, 8.308, 0.0], [-4.52, 0.385, 41.671]], "species": ["Bi", "Bi", "Bi", "Au", "Au", "Au", "Bi", "Bi", "Bi", "Au", "Au", "Au", "Au", "Au", "Au", "Au", "Au", "Au", "In", "In", "In", "In", "In", "As", "As", "As", "As", "As", "Ga", "Ga", "Ga", "Ga", "Ga", "As", "As", "As", "As", "As", "In", "In", "In", "In", "In", "As", "As", "As", "As", "As", "Ga", "Ga", "Ga", "Ga", "Ga", "As", "As", "As", "As", "As", "In", "In", "In", "In", "In", "As", "As", "As", "As", "As", "Ga", "Ga", "Ga", "Ga", "Ga", "As", "As", "As", "As", "As", "In", "In", "In", "In", "In", "As", "As", "As", "As", "As", "Ga", "Ga", "Ga", "Ga", "Ga", "As", "As", "As", "As", "As", "In", "In", "In", "In", "In", "Au", "Au", "Au", "Au", "Au", "Au", "Au", "Au", "Au", "Au", "Au", "Bi", "Bi", "Bi", "Au", "Au", "Au", "Bi", "Bi", "Bi", "Au", "Au", "Au", "Au", "Au", "Au", "Au", "Au", "Au", "Bi", "Bi", "Bi", "Au", "Au", "Au", "Bi", "Bi", "Bi", "Au", "Au", "Au", "Au", "Au", "Au", "Au", "Au", "Au"], "cartesian_positions_angstrom": [[-5.016, 4.596, -15.142], [-6.436, 10.047, -15.072], [0.363, 3.298, -14.581], [-9.892, 9.571, -14.445], [-4.164, 8.178, -14.469], [-2.766, 2.365, -14.405], [-2.08, 5.891, -14.268], [3.518, 4.402, -14.229], [-7.876, 7.056, -13.838], [-7.884, 9.833, -12.473], [-4.526, 5.893, -12.557], [1.181, 4.425, -12.008], [-1.521, 3.947, -12.061], [-10.163, 8.109, -12.112], [-2.668, 8.243, -12.043], [-4.168, 3.071, -12.104], [-5.511, 8.419, -11.948], [-0.3, 0.002, -11.244], [1.966, 2.096, -10.566], [-2.015, 6.084, -10.355], [-6.17, 6.178, -10.327], [-2.061, 2.1, -10.152], [-6.304, 10.33, -10.177], [0.079, 2.09, -8.628], [-8.439, 10.37, -8.669], [-4.099, 6.198, -8.669], [-8.275, 6.258, -8.697], [-0.019, 6.242, -8.584], [-8.31, 8.309, -7.28], [-4.144, 4.172, -7.251], [-4.12, 8.303, -7.33], [0.012, -0.019, -7.295], [0.025, 4.165, -7.249], [-10.384, 8.295, -5.918], [-6.23, 4.16, -5.916], [-6.206, 8.313, -5.948], [2.104, 4.16, -5.911], [-2.064, 4.15, -5.906], [-6.231, 10.385, -4.323], [-2.077, 6.231, -4.323], [-6.231, 6.231, -4.323], [-10.385, 10.385, -4.323], [-2.077, 2.077, -4.323], [-8.308, 6.231, -2.726], [0.0, 6.231, -2.726], [-4.154, 6.231, -2.726], [-8.308, 10.385, -2.726], [0.0, 2.077, -2.726], [-8.308, 8.308, -1.363], [-4.154, 4.154, -1.363], [-4.154, 8.308, -1.363], [0.0, 0.0, -1.363], [0.0, 4.154, -1.363], [-10.385, 8.308, 0.0], [-6.231, 4.154, 0.0], [-6.231, 8.308, 0.0], [2.077, 4.154, 0.0], [-2.077, 4.154, 0.0], [-6.231, 10.385, 1.597], [-2.077, 6.231, 1.597], [-6.231, 6.231, 1.597], [-10.385, 10.385, 1.597], [-2.077, 2.077, 1.597], [-8.308, 6.231, 3.195], [0.0, 6.231, 3.195], [-4.154, 6.231, 3.195], [-8.308, 10.385, 3.195], [0.0, 2.077, 3.195], [-8.308, 8.308, 4.557], [-4.154, 4.154, 4.557], [-4.154, 8.308, 4.557], [0.0, 0.0, 4.557], [0.0, 4.154, 4.557], [-10.383, 8.304, 5.914], [-6.234, 4.159, 5.923], [-6.229, 8.293, 5.916], [2.072, 4.158, 5.918], [-2.084, 4.162, 5.917], [-6.2, 10.373, 7.5], [2.079, 2.074, 7.506], [-2.125, 6.236, 7.522], [-2.119, 2.086, 7.51], [-6.227, 6.228, 7.538], [-8.283, 10.349, 9.075], [-0.024, 2.08, 9.072], [-8.304, 6.198, 9.132], [-0.051, 6.272, 9.112], [-4.171, 6.25, 9.166], [-12.423, 8.288, 10.388], [-8.265, 8.284, 10.466], [-0.063, 4.17, 10.411], [-4.15, 8.314, 10.566], [-4.249, 4.171, 10.53], [2.066, 4.122, 11.689], [-10.365, 8.33, 11.765], [-2.124, 4.14, 11.818], [-6.235, 8.232, 11.916], [-6.273, 4.239, 12.013], [-2.031, 1.977, 13.342], [-10.495, 10.433, 13.382], [-6.298, 10.406, 13.389], [-2.212, 6.201, 13.49], [-6.305, 6.312, 13.846], [-0.128, 4.9, 14.746], [-8.322, 11.529, 14.831], [-0.066, 2.026, 15.262], [-4.488, 8.047, 15.575], [-8.62, 6.628, 15.384], [-4.08, 5.374, 15.382], [-9.975, 9.157, 15.752], [-7.135, 8.984, 15.73], [-2.804, 2.948, 15.749], [-1.701, 7.369, 15.936], [2.084, 4.314, 16.347], [-6.387, 5.848, 17.64], [-7.787, 11.708, 17.837], [-1.003, 4.528, 17.641], [-5.478, 9.533, 17.955], [1.135, 2.239, 17.941], [-4.035, 3.892, 18.048], [-8.775, 8.456, 18.33], [-2.107, 1.632, 18.849], [-3.522, 7.133, 18.474], [-5.453, 4.829, 20.309], [0.171, 3.543, 20.272], [-6.777, 10.401, 20.393], [-6.069, 7.668, 20.189], [-0.54, 6.293, 20.3], [-11.588, 9.075, 20.378], [-8.168, 5.583, 20.369], [-2.672, 4.314, 20.541], [-9.525, 11.094, 20.24], [-3.123, 6.937, 22.156], [-1.758, 1.392, 22.427], [-8.714, 8.17, 22.08], [-6.459, 6.134, 22.581], [-0.836, 4.672, 22.631], [-7.931, 11.68, 22.647], [-4.392, 3.948, 23.122], [1.341, 2.424, 22.884], [-5.777, 9.387, 23.019], [-2.082, 5.88, 24.84], [3.362, 4.312, 25.082], [-7.848, 7.133, 24.816], [-2.783, 8.619, 24.936], [-1.332, 3.078, 24.902], [-8.307, 9.893, 24.746], [-4.849, 6.546, 24.866], [0.693, 5.217, 24.925], [-10.532, 7.902, 25.07]]}}, {"contact_face": "(100)", "contact_strains_percent": [3.5, 3.5], "area_angstrom2": 69.0, "formula": "As32Au28Bi16Ga16In20", "electron_barrier_eV": 0.0, "hole_barrier_eV": 0.51, "interface_energy_J_per_m2": 0.45, "k_mesh": [4, 4, 1], "largest_force_eV_per_angstrom": 0.081, "relaxation_settled": true, "thickest_mixed_layer_angstrom": 0.0, "contact_atoms": 44, "contact_atoms_over_3.6_angstrom_from_the_semiconductors": 32, "structure_from_the_learned_potential": {"lattice_angstrom": [[8.308, 0.0, 0.0], [0.0, 8.308, 0.0], [-2.924, -3.232, 40.149]], "species": ["Au", "Au", "Au", "Au", "Bi", "Bi", "Au", "Au", "Au", "Au", "Bi", "Bi", "In", "In", "In", "In", "As", "As", "As", "As", "Ga", "Ga", "Ga", "Ga", "As", "As", "As", "As", "In", "In", "In", "In", "As", "As", "As", "As", "Ga", "Ga", "Ga", "Ga", "As", "As", "As", "As", "In", "In", "In", "In", "As", "As", "As", "As", "Ga", "Ga", "Ga", "Ga", "As", "As", "As", "As", "In", "In", "In", "In", "As", "As", "As", "As", "Ga", "Ga", "Ga", "Ga", "As", "As", "As", "As", "In", "In", "In", "In", "Au", "Au", "Bi", "Bi", "Au", "Au", "Bi", "Bi", "Au", "Au", "Au", "Au", "Bi", "Bi", "Au", "Au", "Au", "Au", "Bi", "Bi", "Au", "Au", "Au", "Au", "Bi", "Bi", "Au", "Au", "Au", "Au", "Bi", "Bi"], "cartesian_positions_angstrom": [[4.458, 0.154, -14.748], [0.304, 4.307, -14.747], [6.673, 6.426, -14.372], [2.519, 2.272, -14.371], [4.047, 5.069, -13.636], [8.202, 0.916, -13.636], [4.881, 2.406, -12.861], [0.724, 6.56, -12.86], [2.771, 0.2, -12.331], [6.926, 4.355, -12.33], [5.672, 8.038, -11.971], [1.519, 3.885, -11.97], [6.247, 2.426, -10.392], [2.092, 6.581, -10.392], [6.287, 5.753, -10.103], [2.132, 1.599, -10.104], [4.114, 6.205, -8.694], [8.268, 2.051, -8.695], [0.085, 6.281, -8.649], [4.239, 2.127, -8.65], [-0.044, 0.014, -7.257], [8.352, 4.161, -7.316], [4.198, 0.007, -7.316], [4.11, 4.168, -7.257], [6.217, 8.302, -5.901], [6.244, 4.163, -5.953], [2.09, 0.009, -5.953], [2.063, 4.147, -5.902], [6.231, 6.231, -4.323], [6.231, 2.077, -4.323], [2.077, 6.231, -4.323], [2.077, 2.077, -4.323], [0.0, 6.231, -2.726], [8.308, 2.077, -2.726], [4.154, 6.231, -2.726], [4.154, 2.077, -2.726], [0.0, 0.0, -1.363], [8.308, 4.154, -1.363], [4.154, 0.0, -1.363], [4.154, 4.154, -1.363], [6.231, 8.308, 0.0], [6.231, 4.154, 0.0], [2.077, 0.0, 0.0], [2.077, 4.154, 0.0], [6.231, 6.231, 1.597], [6.231, 2.077, 1.597], [2.077, 6.231, 1.597], [2.077, 2.077, 1.597], [0.0, 6.231, 3.195], [8.308, 2.077, 3.195], [4.154, 6.231, 3.195], [4.154, 2.077, 3.195], [0.0, 0.0, 4.557], [8.308, 4.154, 4.557], [4.154, 0.0, 4.557], [4.154, 4.154, 4.557], [6.23, 8.297, 5.925], [6.233, 4.154, 5.931], [2.079, 0.002, 5.931], [2.076, 4.142, 5.924], [2.06, 6.222, 7.506], [6.214, 2.068, 7.508], [2.089, 2.076, 7.535], [6.243, 6.23, 7.534], [4.138, 6.218, 9.106], [8.293, 2.064, 9.107], [4.166, 2.076, 9.15], [0.013, 6.23, 9.148], [4.151, 8.273, 10.467], [8.305, 4.12, 10.467], [4.164, 4.175, 10.497], [0.01, 0.02, 10.497], [6.219, 8.241, 11.835], [2.064, 4.086, 11.834], [6.255, 4.188, 11.901], [2.1, 0.034, 11.9], [5.973, 2.035, 13.357], [1.819, 6.189, 13.357], [2.279, 2.092, 13.576], [6.433, 6.246, 13.576], [4.315, 2.204, 15.412], [0.161, 6.361, 15.412], [7.902, 0.986, 15.447], [3.748, 5.139, 15.447], [1.6, 2.845, 16.206], [5.754, 7.0, 16.207], [7.291, 4.037, 16.973], [3.135, 8.19, 16.972], [1.794, 5.382, 17.599], [5.947, 1.228, 17.6], [3.807, 3.304, 18.081], [7.96, 7.458, 18.083], [5.185, 6.02, 19.037], [1.031, 1.866, 19.038], [6.052, 3.081, 19.777], [1.899, 7.235, 19.777], [8.169, 5.102, 19.736], [4.013, 0.948, 19.735], [6.849, 8.517, 20.694], [2.696, 4.362, 20.694], [8.206, 2.919, 21.631], [4.054, 7.075, 21.631], [6.182, 5.021, 21.868], [2.028, 0.866, 21.868], [0.648, 6.443, 22.748], [4.803, 2.29, 22.751], [2.014, 3.162, 23.521], [6.169, 7.316, 23.522], [4.056, 5.273, 23.854], [8.209, 1.119, 23.855], [3.13, 8.122, 24.522], [7.285, 3.968, 24.523]]}, "structure_relaxed_in_r2scan": {"lattice_angstrom": [[8.308, 0.0, 0.0], [0.0, 8.308, 0.0], [-2.877, -3.14, 40.101]], "species": ["Au", "Au", "Au", "Au", "Bi", "Bi", "Au", "Au", "Au", "Au", "Bi", "Bi", "In", "In", "In", "In", "As", "As", "As", "As", "Ga", "Ga", "Ga", "Ga", "As", "As", "As", "As", "In", "In", "In", "In", "As", "As", "As", "As", "Ga", "Ga", "Ga", "Ga", "As", "As", "As", "As", "In", "In", "In", "In", "As", "As", "As", "As", "Ga", "Ga", "Ga", "Ga", "As", "As", "As", "As", "In", "In", "In", "In", "As", "As", "As", "As", "Ga", "Ga", "Ga", "Ga", "As", "As", "As", "As", "In", "In", "In", "In", "Au", "Au", "Bi", "Bi", "Au", "Au", "Bi", "Bi", "Au", "Au", "Au", "Au", "Bi", "Bi", "Au", "Au", "Au", "Au", "Bi", "Bi", "Au", "Au", "Au", "Au", "Bi", "Bi", "Au", "Au", "Au", "Au", "Bi", "Bi"], "cartesian_positions_angstrom": [[4.497, 0.161, -14.8], [0.342, 4.315, -14.799], [6.671, 6.349, -14.417], [2.518, 2.195, -14.417], [4.078, 5.127, -13.67], [8.232, 0.974, -13.669], [4.751, 2.458, -12.802], [0.595, 6.612, -12.801], [2.716, 0.212, -12.322], [6.871, 4.367, -12.322], [5.609, 8.05, -12.075], [1.456, 3.897, -12.074], [6.255, 2.441, -10.434], [2.101, 6.595, -10.434], [6.316, 5.856, -10.135], [2.162, 1.701, -10.135], [4.117, 6.184, -8.707], [8.271, 2.03, -8.707], [0.114, 6.267, -8.641], [4.268, 2.113, -8.641], [-0.033, 0.001, -7.26], [8.356, 4.14, -7.33], [4.202, -0.014, -7.33], [4.121, 4.155, -7.261], [6.222, 8.299, -5.901], [6.253, 4.163, -5.951], [2.099, 0.008, -5.951], [2.067, 4.145, -5.901], [6.231, 6.231, -4.323], [6.231, 2.077, -4.323], [2.077, 6.231, -4.323], [2.077, 2.077, -4.323], [0.0, 6.231, -2.726], [8.308, 2.077, -2.726], [4.154, 6.231, -2.726], [4.154, 2.077, -2.726], [0.0, 0.0, -1.363], [8.308, 4.154, -1.363], [4.154, 0.0, -1.363], [4.154, 4.154, -1.363], [6.231, 8.308, 0.0], [6.231, 4.154, 0.0], [2.077, 0.0, 0.0], [2.077, 4.154, 0.0], [6.231, 6.231, 1.597], [6.231, 2.077, 1.597], [2.077, 6.231, 1.597], [2.077, 2.077, 1.597], [0.0, 6.231, 3.195], [8.308, 2.077, 3.195], [4.154, 6.231, 3.195], [4.154, 2.077, 3.195], [0.0, 0.0, 4.557], [8.308, 4.154, 4.557], [4.154, 0.0, 4.557], [4.154, 4.154, 4.557], [6.231, 8.299, 5.925], [6.234, 4.158, 5.935], [2.08, 0.003, 5.936], [2.077, 4.146, 5.926], [2.067, 6.221, 7.524], [6.221, 2.067, 7.523], [2.095, 2.08, 7.546], [6.249, 6.235, 7.546], [4.149, 6.216, 9.119], [8.303, 2.062, 9.119], [4.17, 2.08, 9.162], [0.016, 6.234, 9.163], [4.147, 8.278, 10.494], [8.302, 4.124, 10.494], [4.18, 4.172, 10.53], [0.026, 0.018, 10.53], [6.225, 8.271, 11.837], [2.071, 4.117, 11.837], [6.262, 4.171, 11.938], [2.108, 0.016, 11.938], [6.004, 2.026, 13.46], [1.85, 6.18, 13.461], [2.27, 2.119, 13.564], [6.425, 6.274, 13.565], [4.228, 2.106, 15.422], [0.073, 6.262, 15.422], [7.999, 0.937, 15.516], [3.846, 5.09, 15.516], [1.531, 2.998, 16.135], [5.684, 7.152, 16.135], [7.2, 3.96, 16.9], [3.044, 8.113, 16.899], [1.716, 5.368, 17.592], [5.871, 1.214, 17.592], [3.762, 3.348, 18.092], [7.915, 7.502, 18.093], [5.323, 5.963, 19.007], [1.169, 1.808, 19.007], [6.055, 3.055, 19.747], [1.902, 7.208, 19.746], [8.136, 5.128, 19.724], [3.982, 0.974, 19.723], [6.797, 8.611, 20.704], [2.643, 4.456, 20.703], [8.245, 2.957, 21.563], [4.092, 7.111, 21.563], [6.181, 5.006, 21.856], [2.027, 0.852, 21.856], [0.634, 6.456, 22.732], [4.789, 2.304, 22.734], [2.008, 3.173, 23.488], [6.162, 7.328, 23.489], [4.057, 5.282, 23.755], [8.21, 1.128, 23.756], [3.138, 8.091, 24.511], [7.291, 3.938, 24.513]]}}, {"contact_face": "(311)", "contact_strains_percent": [3.5, -6.4], "area_angstrom2": 51.8, "formula": "As24Au24Bi11Ga13In15", "electron_barrier_eV": 0.07, "hole_barrier_eV": 0.45, "interface_energy_J_per_m2": 0.42, "k_mesh": [6, 4, 1], "largest_force_eV_per_angstrom": 0.082, "relaxation_settled": true, "thickest_mixed_layer_angstrom": 0.7, "contact_atoms": 35, "contact_atoms_over_3.6_angstrom_from_the_semiconductors": 23, "structure_from_the_learned_potential": {"lattice_angstrom": [[4.154, 4.154, 0.0], [-8.308, 4.154, 0.0], [3.574, 1.221, 40.679]], "species": ["Bi", "Au", "Au", "Bi", "Au", "Au", "Bi", "Au", "Au", "Bi", "Au", "In", "In", "In", "As", "As", "As", "Ga", "Ga", "Ga", "As", "As", "As", "In", "In", "In", "As", "As", "As", "Ga", "Ga", "Ga", "As", "As", "As", "In", "In", "In", "As", "As", "As", "Ga", "Ga", "Ga", "As", "As", "As", "In", "In", "In", "As", "As", "As", "Ga", "Ga", "Ga", "As", "As", "As", "In", "In", "In", "Au", "Au", "Au", "Ga", "Bi", "Au", "Au", "Bi", "Au", "Au", "Au", "Bi", "Au", "Bi", "Au", "Au", "Au", "Bi", "Au", "Bi", "Au", "Au", "Au", "Bi", "Au"], "cartesian_positions_angstrom": [[-7.466, 4.405, -15.374], [-2.602, 5.479, -15.083], [2.089, 3.619, -14.924], [-1.544, 2.658, -14.586], [-4.676, 3.576, -14.386], [-4.608, 6.158, -13.217], [0.105, 5.114, -12.876], [0.74, 2.214, -12.779], [-2.854, 4.164, -12.186], [-6.573, 3.744, -12.132], [2.867, 4.45, -12.052], [-2.01, 2.297, -10.36], [2.148, 2.389, -10.356], [-2.079, 5.702, -10.1], [-4.084, 2.031, -8.678], [0.056, 2.155, -8.703], [-4.185, 6.219, -8.641], [-4.206, 4.12, -7.289], [0.02, 0.042, -7.329], [0.032, 4.155, -7.253], [-6.251, 4.151, -5.923], [2.113, 4.158, -5.925], [-2.09, 4.153, -5.939], [-2.077, 6.231, -4.323], [2.077, 2.077, -4.323], [-2.077, 2.077, -4.323], [0.0, 6.231, -2.726], [-4.154, 6.231, -2.726], [0.0, 2.077, -2.726], [-4.154, 4.154, -1.363], [0.0, 0.0, -1.363], [0.0, 4.154, -1.363], [-6.231, 4.154, 0.0], [2.077, 4.154, 0.0], [-2.077, 4.154, 0.0], [-2.077, 6.231, 1.597], [2.077, 2.077, 1.597], [-2.077, 2.077, 1.597], [0.0, 6.231, 3.195], [-4.154, 6.231, 3.195], [0.0, 2.077, 3.195], [-4.154, 4.154, 4.557], [0.0, 0.0, 4.557], [0.0, 4.154, 4.557], [-6.234, 4.153, 5.923], [2.075, 4.144, 5.93], [-2.073, 4.151, 5.929], [-2.079, 6.234, 7.517], [-2.074, 2.069, 7.518], [2.06, 2.067, 7.529], [-4.154, 2.097, 9.117], [-4.159, 6.212, 9.122], [-0.011, 2.054, 9.142], [-0.016, 4.17, 10.446], [-4.179, 8.264, 10.498], [-4.144, 4.159, 10.511], [2.023, 4.139, 11.832], [-6.23, 4.072, 11.881], [-2.05, 4.213, 11.884], [1.89, 2.028, 13.405], [-1.966, 2.1, 13.405], [-1.921, 6.228, 13.612], [-4.308, 6.999, 14.985], [-0.103, 1.515, 15.254], [-3.872, 2.135, 15.33], [-4.479, 4.54, 15.591], [1.477, 3.837, 16.135], [-2.23, 5.568, 16.393], [-6.627, 4.3, 16.87], [-1.833, 2.884, 17.443], [3.462, 4.279, 18.307], [-4.8, 2.759, 18.32], [1.147, 2.332, 18.629], [-3.924, 5.621, 18.788], [0.931, 4.991, 19.482], [-6.624, 4.154, 20.507], [2.735, 3.457, 20.933], [-1.622, 5.295, 20.629], [-3.659, 3.147, 21.015], [-0.674, 2.454, 21.029], [-3.986, 5.701, 22.171], [0.936, 4.892, 22.952], [-2.028, 4.132, 23.348], [1.636, 1.851, 23.028], [3.82, 3.978, 23.57], [-5.494, 3.156, 23.659], [-0.491, 2.406, 24.8]]}, "structure_relaxed_in_r2scan": {"lattice_angstrom": [[4.154, 4.154, 0.0], [-8.308, 4.154, 0.0], [3.279, 1.166, 40.674]], "species": ["Bi", "Au", "Au", "Bi", "Au", "Au", "Bi", "Au", "Au", "Bi", "Au", "In", "In", "In", "As", "As", "As", "Ga", "Ga", "Ga", "As", "As", "As", "In", "In", "In", "As", "As", "As", "Ga", "Ga", "Ga", "As", "As", "As", "In", "In", "In", "As", "As", "As", "Ga", "Ga", "Ga", "As", "As", "As", "In", "In", "In", "As", "As", "As", "Ga", "Ga", "Ga", "As", "As", "As", "In", "In", "In", "Au", "Au", "Au", "Ga", "Bi", "Au", "Au", "Bi", "Au", "Au", "Au", "Bi", "Au", "Bi", "Au", "Au", "Au", "Bi", "Au", "Bi", "Au", "Au", "Au", "Bi", "Au"], "cartesian_positions_angstrom": [[-7.18, 4.715, -15.517], [-2.28, 5.461, -15.163], [1.999, 3.469, -14.871], [-1.589, 2.49, -14.439], [-4.467, 3.656, -14.452], [-4.265, 6.326, -13.424], [-0.008, 5.082, -13.112], [0.681, 2.225, -12.598], [-2.904, 4.166, -12.104], [-6.387, 3.821, -12.17], [2.809, 4.353, -12.136], [-2.025, 2.194, -10.419], [2.083, 2.507, -10.249], [-2.101, 5.815, -10.138], [-4.099, 1.992, -8.682], [-0.018, 2.146, -8.658], [-4.201, 6.204, -8.625], [-4.225, 4.088, -7.309], [-0.001, 0.026, -7.312], [-0.008, 4.144, -7.226], [-6.263, 4.148, -5.92], [2.088, 4.157, -5.912], [-2.126, 4.153, -5.929], [-2.077, 6.231, -4.323], [2.077, 2.077, -4.323], [-2.077, 2.077, -4.323], [0.0, 6.231, -2.726], [-4.154, 6.231, -2.726], [0.0, 2.077, -2.726], [-4.154, 4.154, -1.363], [0.0, 0.0, -1.363], [0.0, 4.154, -1.363], [-6.231, 4.154, 0.0], [2.077, 4.154, 0.0], [-2.077, 4.154, 0.0], [-2.077, 6.231, 1.597], [2.077, 2.077, 1.597], [-2.077, 2.077, 1.597], [0.0, 6.231, 3.195], [-4.154, 6.231, 3.195], [0.0, 2.077, 3.195], [-4.154, 4.154, 4.557], [0.0, 0.0, 4.557], [0.0, 4.154, 4.557], [-6.236, 4.154, 5.918], [2.074, 4.144, 5.922], [-2.076, 4.15, 5.92], [-2.093, 6.23, 7.514], [-2.078, 2.068, 7.515], [2.058, 2.068, 7.529], [-4.163, 2.088, 9.101], [-4.166, 6.206, 9.121], [-0.019, 2.056, 9.135], [-0.026, 4.168, 10.451], [-4.196, 8.267, 10.496], [-4.168, 4.141, 10.503], [2.019, 4.135, 11.829], [-6.253, 4.068, 11.863], [-2.077, 4.196, 11.866], [1.968, 2.015, 13.417], [-1.955, 2.097, 13.412], [-1.925, 6.21, 13.593], [-4.283, 6.976, 15.007], [-0.047, 1.451, 15.179], [-3.908, 2.125, 15.277], [-4.518, 4.527, 15.691], [1.451, 3.871, 16.174], [-2.222, 5.535, 16.371], [-6.69, 4.291, 16.917], [-1.719, 2.838, 17.251], [3.418, 4.266, 18.341], [-4.679, 2.799, 18.167], [1.02, 2.375, 18.582], [-3.816, 5.71, 18.886], [0.938, 5.033, 19.404], [-6.461, 4.178, 20.16], [2.541, 3.277, 20.862], [-1.491, 5.355, 20.734], [-3.499, 3.217, 20.857], [-0.595, 2.432, 21.376], [-3.986, 5.661, 22.045], [0.928, 5.028, 22.729], [-2.021, 4.332, 23.444], [1.868, 1.998, 23.318], [3.976, 4.063, 23.177], [-5.476, 3.252, 23.863], [-0.591, 2.303, 24.554]]}}], "notes_on_the_results": {"notes": ["at electron barriers under 0.17 eV the Fermi level is inside r²SCAN's own conduction band, whose electrons may hold the barrier up", "the search could add or remove atoms at the chemical potentials given, as if from a reservoir, and the interface energy includes what that gained; had the two crystals been their only source, with pure elements left over or the alloy's proportions shifted, the same cells would give 0.64 J/m², or less if those elements reacted in turn", "along (001) this ordered alloy is a stack of pure planes, and the search tried only three of each face's four endings, so which parent compound's layer meets the contact, and a surplus of up to a plane, may come from that limit or from only a slight preference", "the calculated gap is 0.2 to 0.4 eV narrower than the measured one"]}, "run_times": ["structure search with the learned potential PET-MAD, 3 runs (87 to 135 atoms): 243 to 722 s each on 16 vCPUs (AMD EPYC, Intel Xeon).", "r²SCAN relaxation in our DFT code, 2 runs (87 to 112 atoms): 183 to 244 s each on 16 vCPUs (AMD EPYC, Intel Xeon).", "r²SCAN single point in our DFT code (112 atoms): 703 s on 16 vCPUs (AMD EPYC).", "r²SCAN single point in our DFT code (87 atoms): 195 s on 16 vCPUs (AMD EPYC).", "structure search with the learned potential PET-MAD (150 atoms): 848 s on 16 vCPUs (Intel Xeon).", "r²SCAN relaxation of a contact's cell in our DFT code (150 atoms): 204 s on 32 vCPUs (AMD EPYC).", "r²SCAN single point of a contact's cell in our DFT code (150 atoms): 144 s on 32 vCPUs (Intel Xeon).", "r²SCAN single point of the bulk semiconductor in our DFT code (4 atoms): 7 s on 16 vCPUs (Intel Xeon).", "r²SCAN single points of the bulk references in our DFT code, 7 runs (1 to 6 atoms): 4 to 9 s each on 8 vCPUs (AMD EPYC, Intel Xeon)."]}